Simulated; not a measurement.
{"formula": "MgZnSeS", "space_group": "P3m1", "property": "dielectric response", "method": {"name": "r²SCAN perturbation theory, at 0 K", "program": "dft", "known_error": "In our tests against measurements, in r²SCAN, electronic permittivities of main-group and closed-shell compounds were typically 4% too high (65 crystals), and static ones under 20 were 4% off (85, mostly measured at room temperature)."}, "notes": ["The indices and the reflectance, at normal incidence, hold well below the gap and above the vibrations, and the polarisability is by Clausius and Mossotti's relation. A single permittivity is a mean over directions, and the single index and the reflectance follow from the mean electronic permittivity. The principal indices are listed lowest first, and the birefringence is their spread.", "Tensors have x along a and y in the plane of a and b, and a Born tensor is that of the atom at its site's listed position, with a row for each direction of the field.", "The listed frequencies are harmonic, at Γ and transverse, with each degenerate set given once. Stability away from Γ wasn't calculated.", "The static permittivity is for a cell that keeps its shape, so it leaves out any part from a piezoelectric strain.", "The remaining notes are on the crystal's structure and ground state.", "The gap in r²SCAN is typically 20 to 30% too narrow, by our tests."], "caution": "Some of these results are doubtful; see the notes after them.", "values": {"static_permittivity": 8.06, "electronic_permittivity": 4.88, "ionic_permittivity": 3.18, "refractive_index": 2.21, "principal_refractive_indices": [2.206, 2.206, 2.212], "birefringence": 0.006, "reflectance_below_the_gap": 0.142, "electronic_polarisability_Å3_per_formula_unit": 12.3, "static_permittivity_tensor": [[8.18, 0, 0], [0, 8.18, 0], [0, 0, 7.82]], "electronic_permittivity_tensor": [[4.87, 0, 0], [0, 4.87, 0], [0, 0, 4.9]], "born_charges_e": [{"site": "Mg", "mean": 1.88, "tensor": [[1.78, 0, 0], [0, 1.78, 0], [0, 0, 2.08]]}, {"site": "Zn", "mean": 2.08, "tensor": [[2.12, 0, 0], [0, 2.12, 0], [0, 0, 1.99]]}, {"site": "Se", "mean": -1.82, "tensor": [[-1.69, 0, 0], [0, -1.69, 0], [0, 0, -2.07]]}, {"site": "S", "mean": -2.14, "tensor": [[-2.21, 0, 0], [0, -2.21, 0], [0, 0, -2.0]]}], "infrared_active_frequencies_cm-1": [62, 202, 226, 238, 305, 346], "permittivity_that_each_adds": [0.06, 0.52, 1.43, 0.01, 0.71, 0.45], "other_optical_frequencies_cm-1": [], "highest_polar_longitudinal_frequency_cm-1": 396}, "structure": {"cell": {"a": 3.995, "c": 6.586}, "sites": [["Mg", "1a", 0, 0, 0], ["Zn", "1b", "1/3", "2/3", 0.4793], ["Se", "1b", "1/3", "2/3", 0.8512], ["S", "1a", 0, 0, 0.3727]], "relaxed_in": "r²SCAN", "starting_structure": "a calculated one from the Open Quantum Materials Database"}, "ground_state": {"method": "r²SCAN", "program": "dft", "energy_above_hull_meV_per_atom": 86, "magnetic_order": "none"}, "notes_on_the_results": {"notes": ["The k-mesh may be coarse for the vibrations. It wasn't refined further, since a small error in their forces would change the static permittivity by under 4%.", "Of the 3.18 that the ions add to the mean permittivity, 1.43 comes from the vibration at 226 cm⁻¹ (kinetic energy 72% S and 28% Zn), 0.71 from that at 305 cm⁻¹ (77% Mg and 23% Se) and 0.52 from that at 202 cm⁻¹ (66% Zn and 27% Se). The polar vibrations' mean frequency, weighted by what each adds and taken over inverse squares, is 244 cm⁻¹. That leaves out those under 202 cm⁻¹, which together add only 0.06.", "The lowest optical vibration's kinetic energy is 40% Zn, 37% Se, 12% S and 11% Mg, and the highest one's 65% Mg and 34% S."]}, "run_times": {"this_property": ["r²SCAN DFPT Γ-point phonons, permittivity and Born charges with their ground state (4 atoms, 196 k-points, further k-points of its own for the field's response): 20 s on 4 vCPUs (AMD EPYC)."]}}